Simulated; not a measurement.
{"formula": "Rb2TlYCl6", "space_group": "P2_1/c", "property": "spin–orbit splittings at the band edges", "method": {"name": "r²SCAN with spin–orbit coupling", "program": "dft", "known_error": "In our tests on 11 semiconductors with no atom heavier than tellurium, r²SCAN's split-off energies were typically 5% under the measured ones (in Carrier and Wei, arXiv:cond-mat/0403409), while its gaps are usually too narrow, and its spin splittings have had only one test against measurement (Sakano et al., arXiv:1205.3005)."}, "notes": ["The bands, and so the gap, were made self-consistent with spin–orbit coupling, with no atom moved.", "The crystal has an inversion, which with time reversal keeps every level twofold, so no band's spins are split.", "Coordinates of k are in the reciprocal axes of the conventional cell.", "The remaining notes are on the crystal's structure and ground state.", "The gap of a halide in r²SCAN+rVV10 is typically 25 to 35% too narrow, by our tests.", "With spin–orbit coupling a gap in r²SCAN+rVV10 is usually too narrow, so it needn't be nearer the real one than the gap without."], "values": {"r²SCAN_gap_without_the_coupling_eV": 4.68, "r²SCAN_gap_with_the_coupling_eV": 4.3, "valence_top_at": "zone-boundary point k = (0, 0.5, 0.5)", "conduction_bottom_at": "zone-boundary point k = (0.5, 0, 0)", "valence_spin_splitting_meV": 0, "valence_spin_splitting_coefficient_α_eV_Å": 0, "conduction_spin_splitting_meV": 0, "conduction_spin_splitting_coefficient_α_eV_Å": 0}, "structure": {"cell": {"a": 7.378, "b": 8.145, "c": 12.744, "beta": 122.61}, "sites": [["Rb", "4e", 0.2119, 0.0838, 0.7483], ["Tl", "2a", 0, 0, 0], ["Y", "2d", 0.5, 0, 0.5], ["Cl", "4e", 0.1567, 0.1673, 0.4518], ["Cl", "4e", 0.2772, 0.723, 0.4354], ["Cl", "4e", 0.3914, 0.0458, 0.269]], "relaxed_in": "r²SCAN+rVV10", "starting_structure": "a calculated one from the Alexandria database"}, "ground_state": {"method": "r²SCAN+rVV10", "program": "dft", "energy_above_hull_meV_per_atom": 23, "magnetic_order": "none"}, "notes_on_the_results": {"notes": ["Without the coupling, the conduction edge at the zone-boundary point k = (0.5, 0, 0) has three levels within 97 meV. With it, the second pair of levels there lies 114 meV higher than the first, and the third 512 meV higher. The closest fit to one threefold level has a split-off energy of 450 meV, with the reverse of the coupling's sign in p orbitals. That doesn't count as a value, since without the coupling another level lies only 142 meV beyond them, and may be among those pairs.", "Without the coupling, the valence edge isn't a threefold level that lies clear of the other bands, so it gets no split-off energy."]}, "run_times": {"this_property": ["r²SCAN single point (20 atoms, 18 k-points): 32 s on 4 vCPUs (Intel Xeon).", "r²SCAN single point (20 atoms, 60 k-points): 8 s on 16 vCPUs (AMD EPYC).", "r²SCAN single point with band energies, 3 runs (20 atoms, 18 k-points): from 5 s (bands at 11 k-points) to 18 s (bands at 70 k-points) on 16 vCPUs (AMD EPYC), summing to 30 s.", "r²SCAN+SOC single point with band energies (20 atoms, 18 k-points, with a search for the band edges over many further k-points): 19 s on 16 vCPUs (AMD EPYC).", "Together these used 17 vCPU-minutes."]}}